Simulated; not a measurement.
{"formula": "Zn2PtO4", "space_group": "P4_322", "property": "Seebeck coefficient against doping and temperature", "of": {"carriers": "electrons"}, "method": {"name": "Boltzmann equation at a constant relaxation time, on HSE06's bands with spin–orbit coupling, as our own script fitted them to its levels and r²SCAN's", "program": "The DFT code and BoltzTraP2 26.3.1", "known_error": "In our only tests with gaps over 1 eV in r²SCAN, on three oxides and TiCoSb, whose gaps reach 2.2 eV, it fell short of all 14 measured coefficients, typically by a third. Our checks add no k-points between the lines that a note describes, so a value can occasionally be off by several times what they show, above all where many bands cross near an edge, as in a supercell."}, "notes": ["Each mass is that of one parabolic band with as many electrons and the same conductivity or Seebeck coefficient.", "While one sign of carrier conducts, the coefficient depends on how the relaxation time changes with energy, and not on its length. The second set of values has scattering in proportion to the density of states, which in doped crystals missed measurements by more, nearly always falling short, and sometimes had the wrong sign.", "The highest power factor is sought among the dopings of 10¹⁷ to 10²¹ per cm³ that give the coefficient the carriers' own sign, and leave the Fermi level within 0.5 eV of the gap.", "Doping only moves the Fermi level in the static crystal's bands, which is crude at 10²¹ per cm³. Phonon drag and polarons are left out, and whether the crystal can be so doped or so heated isn't calculated.", "The remaining notes are on the crystal's structure and ground state.", "The gap of an oxide of Zn, Cd, In or tetravalent Sn in r²SCAN is often half the real one."], "caution": "Some of these results are doubtful; see the notes after them.", "structure": {"cell": {"a": 6.051, "c": 8.512}, "sites": [["Zn", "4a", 0, 0.2298, 0], ["Zn", "4c", 0.2529, 0.2529, 0.625], ["Pt", "4b", 0.5, 0.2449, 0], ["O", "8d", 0.0148, 0.2609, 0.2442], ["O", "8d", 0.2554, 0.4775, 0.013]], "relaxed_in": "r²SCAN", "starting_structure": "a guess, made by putting other elements into another crystal's structure, and relaxing or resizing it with learned potentials"}, "values": {"net_doping_per_cm3": [1e+18, 1e+19, 1e+20, 1e+21], "seebeck_coefficient_microvolt_per_K": {"300 K": [-564, -368, -181, -50], "600 K": [-653, -455, -260, -93], "900 K": [-705, -507, -310, -131]}, "seebeck_coefficient_with_scattering_by_density_of_states_microvolt_per_K": {"300 K": [-511, -315, -138, -27], "600 K": [-602, -404, -212, -49], "900 K": [-651, -453, -257, -75]}, "seebeck_coefficient_by_axis_microvolt_per_K": {"a": {"300 K": [-564, -367, -181, -49], "600 K": [-652, -454, -259, -90], "900 K": [-702, -504, -307, -126]}, "c": {"300 K": [-577, -381, -193, null], "600 K": [-693, -495, -304, -180], "900 K": [-797, -600, -406, -240]}}, "conductivity_over_relaxation_time_1e18_per_ohm_m_s": {"300 K": [0.031, 0.31, 3.0, 24], "600 K": [0.028, 0.28, 2.7, 22], "900 K": [0.023, 0.23, 2.3, 19]}, "conductivity_over_relaxation_time_by_axis_1e18_per_ohm_m_s": {"a": {"300 K": [0.046, 0.46, 4.4, 36], "600 K": [0.041, 0.4, 4.0, 32], "900 K": [0.034, 0.34, 3.3, 27]}, "c": {"300 K": [0.0019, 0.019, 0.2, 1.8], "600 K": [0.002, 0.02, 0.2, 2.2], "900 K": [0.0023, 0.023, 0.23, 2.6]}}, "fermi_level_above_the_conduction_band_bottom_eV": {"300 K": [-0.1, -0.04, 0.03, 0.19], "600 K": [-0.27, -0.15, -0.02, 0.17], "900 K": [-0.46, -0.28, -0.09, 0.13]}, "conductivity_mass_in_electron_masses": {"300 K": [0.9, 0.9, 0.93, 1.2], "600 K": [1.0, 1.0, 1.0, 1.3], "900 K": [1.2, 1.2, 1.2, 1.5]}, "seebeck_mass_in_electron_masses": {"300 K": [1.7, 1.7, 1.8, 1.7], "600 K": [1.7, 1.7, 1.7, 1.7], "900 K": [1.7, 1.7, 1.7, 1.7]}, "highest_power_factor_over_relaxation_time_1e10_W_per_m_K2_s": {"300 K": 10, "600 K": 24, "900 K": 34}, "doping_at_that_power_factor_per_cm3": {"300 K": 2e+20, "600 K": 4e+20, "900 K": 6e+20}, "seebeck_coefficient_at_that_power_factor_microvolt_per_K": {"300 K": -143, "600 K": -156, "900 K": -169}, "gap_of_these_bands_eV": 3.48}, "ground_state": {"method": "r²SCAN", "program": "dft", "energy_above_hull_meV_per_atom": 0, "magnetic_order": "none"}, "notes_on_the_results": {"notes": ["The bands are r²SCAN's, corrected by a fit to HSE06's own levels at 36 k-points. Near the edges the fit misses a point that is left out of it by about 4 meV, on average.", "The bands have a gap of 3.48 eV, against a gap of 2.15 eV in r²SCAN with spin–orbit coupling.", "Within 0.3 eV of their bottom, the conduction bands have minima at M (one valley), at A (one valley, in one spin–orbit branch, 0.01 eV higher), at a point near k = (0.5, 0.5, 0.25) (2 valleys, in one spin–orbit branch, 0.04 eV higher) and at A (one valley, in one spin–orbit branch, 0.06 eV higher). Here k is in the reciprocal axes of the conventional cell. Valleys with a barrier of under 15 meV between them count as one. Where the coupling parts the spins, a valley that is named for a point may lie beside it. Where two bands cross, the interpolation can make the crossing look like a valley.", "The sums count the calculated bands' states within 1.2 eV of the band edges, with BoltzTraP2's limit on the Fermi function's argument (fd._FD_XMAX) set to 60. For the second set, our script finds the mean squared velocity at each energy in bins of 0.005 meV, on up to eight randomly shifted k-meshes.", "BoltzTraP2 interpolated the bands from 165 k-points that symmetry leaves distinct, and misses further points near the edges by about 1 meV. The crystal's lattice planes lie up to 8.5 Å apart, so each k-point near a band edge was put on a line of 12 across the zone, at right angles to those planes. As a check, the sums were repeated with lines of half as many, and with a Fourier series that is smoother from one line to the next, each time with other random shifts. That changes the given tables of Seebeck coefficients and conductivities by 3% or less, with a coefficient's size taken as at least 86 μV/K and at most 500. Any that it changes by over 5%, or doesn't give, is null, as is an axis's coefficient wherever its conductivity is. So is any mass or power factor that rests on one, or itself changes by over 10%, or whose best doping isn't settled.", "The values without an axis are for grains of all orientations side by side. It can conduct under 5% as well along c as it does at best, so the coefficient there is of little use."]}, "run_times": {"this_property": ["r²SCAN+SOC single point with band energies, 6 runs (28 atoms, 36 k-points): from 29 s (bands at 6 k-points) to 2.0 min (bands at 43 k-points) on 16 vCPUs (Intel Xeon), summing to 6.7 min.", "Gaussian-process model of a hybrid's correction to the bands, 3 runs: 1 to 2 s each on 4 vCPUs (AMD EPYC), summing to 5 s.", "HSE06+SOC single point with band energies, 5 runs (28 atoms, 18 k-points, bands at 6 k-points, light settings): 3.7 to 6.1 min each on 32 vCPUs (Intel Xeon), summing to 24 min.", "r²SCAN+SOC single point with band energies, 2 runs (28 atoms, 36 k-points, bands at 45 k-points): 2.4 to 2.5 min each on 16 vCPUs (Intel Xeon).", "BoltzTraP2, band interpolation and Boltzmann transport, 3 runs (28 atoms, 40 bands): from 40 s (106 irreducible k-points) to 45 s (165 irreducible k-points) on 4 vCPUs (AMD EPYC), summing to 2.1 min.", "BoltzTraP2, band interpolation and search for valleys (28 atoms, 40 bands, 81 irreducible k-points): 3 s on 4 vCPUs (AMD EPYC).", "Together these used 16 vCPU-hours."]}}